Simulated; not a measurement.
{"property": "core-level binding energies and their shifts (XPS)", "surface": "bare cubic TaN(100), distorted", "species": "MoF6 (molybdenum hexafluoride), after a reaction on the surface. It is split into F5Mo (bonded to the surface's N and Ta) and F (bonded to the surface's Ta). Within the adsorbate 1 Mo–F bond opened.", "series": ["Core levels of the products of the adsorption of compounds of Mo on bare cubic TaN(100), distorted, changing the ligands", "Core levels of the products of the adsorption of the compounds MF6 on bare cubic TaN(100), distorted, changing the central atom M", "Core levels of the products of the adsorption of MoF6 on the bare (100) faces of cubic nitrides and carbides, changing the compound"], "slab": "The slab was cut from the bulk crystal, with 3 atomic layers. The lowest is held at the bulk's places. The best arrangements from annealing with the learned potential PET-MAD-S were at most 0.01 eV lower in DFT. Here its cell has 48 Ta, 48 N, Mo and 6 F in all, on 1.54 nm², which makes 0.65 of the added species per nm². Real cubic TaN has vacancies. This perfect, thin slab distorts, which lifts one top N in four and lowers the energy by about 0.17 eV for each top Ta. That pattern is this cell's, not a measured one, and an adsorbate can change it. The clean face is metastable, as a rearranged form of a slab of 64 atoms lies about 0.9 eV lower in r²SCAN+rVV10.", "definition": "A binding energy is the energy that takes one electron out of that atom's core shell, with the other electrons relaxed and the nuclei held, as in the main line of an X-ray photoelectron spectrum (XPS). It counts from the Fermi level. For a shift from a gas, the clean face's work function is added. A shift is this line less the other, so that a positive one is a higher binding energy. Its initial-state part is the change in the depth of the shell's Kohn–Sham level without a hole, and its final-state part is the rest, which is negative where the hole is better screened. Satellites, multiplets and vibrations are left out.", "method": "Plane-wave PAW DFT in VASP 6.6.1, in r²SCAN, RPBE and PBEsol, all on that one structure, with a cutoff of 450 eV, real-space projectors, Gaussian smearing of 0.15 eV, a Γ-centred 3×3 mesh, and the Coulomb kernel cut off across the vacuum. The PAW files are Ta_pv, N_GW, Mo_sv and F. Each energy is the difference of two self-consistent total energies, with and without the hole (ΔSCF). The hole is spherical and has no spin, and the rest of the core is frozen. The runs have no spin. The electron goes to the Fermi level. Our own classical correction, for a charge and its mirror image with the calculated dipole, takes out the repulsion of the hole's periodic images. Charges are Bader's, from critic2, and count the hole's own. They're only a rough guide to a shift, since a hole makes its atom's basin swell, and the border between two atoms of one element moves easily. So a species' gain of Bader electrons overstates what the hole draws from the slab, most of all where its atom is bonded to the surface. A bond here is a distance within about 0.4 Å of the sum of two covalent radii.", "scale": "The calculation gives only differences, so each functional is made to match one measured line of each element, which no shift depends on: Mo 3d5/2 at 227.9 eV from the Fermi level in molybdenum (as given by the X-Ray Data Booklet); F 1s at 694.31 eV in HF gas (as given by Beach, 1985); Ta 4f7/2 at 21.6 eV from the Fermi level in tantalum (as given by the X-Ray Data Booklet); N 1s at 405.52 eV in NH3 gas (as given by Jana and Herbert, 2023).", "known_errors": "Our lab check was on faces of metals, clean and with atoms or small molecules. r²SCAN missed 19 measured shifts of the substrate's own top atoms by 0.07 eV on average, or 20% of their mean size (RPBE by 0.06 eV and PBEsol by 0.06 eV), and by 0.1 at most, and had the right sign in 15 of the 15 of 0.2 eV or more. It missed 34 binding energies by 0.20 eV on average, or 0.05% (RPBE by 0.26 eV and PBEsol by 0.27 eV), and by 0.7 at most. In a change of those from one species or surface to another it missed by 0.29 eV, or 23% of the changes' mean size. That met our own marks. It had no case like this one, with such a species on this sort of substrate, so these values' errors may be larger. A transition metal's own line in a compound is less sure: r²SCAN missed 6 measured shifts of Ti, Cr, Fe and Co between gases by 0.45 eV on average, or 18% (HSE06 by 0.30 eV). The scale of Mo and Ta is set in a metallic crystal, and carries over to other materials less well. On such scales r²SCAN's binding energies of gases were off from measurements by -0.1 to +0.1 eV for Sn, -1.2 to -0.3 eV for Ti, -1.1 to -0.3 eV for Cr, +0.3 to +0.4 eV for Fe and +0.2 to +0.9 eV for Co (at most 0.3%), and no other element was tested. A distance between such a line and another element's has that error too, and shifts between like compounds should be surer. On the molecules by which we chose the PAW files, r²SCAN's shifts differed on average from those of all-electron PySCF, whose whole core relaxes, by 0.17 eV for Mo (3%; 4 molecules; 0.04 eV in the final-state part alone), 0.03 eV for F (3%; 8 molecules; 0.01 eV in the final-state part alone), 0.19 eV for Ta (6%; 3 molecules; 0.07 eV in the final-state part alone) and 0.04 eV for N (1%; 8 molecules; 0.02 eV in the final-state part alone). In tests on Al, Cu or Ru, a line moved by 0.02 eV on average and 0.07 at most with the holes twice as far apart, at the same coverage (6 holes, in PBEsol); by 0.01 eV on average and 0.02 at most with a finer k-mesh (6 holes, in PBEsol); by 0.04 eV on average and 0.14 at most with a cutoff of 600 eV and exact projectors (6 holes, in r²SCAN). At the top of a tall species the holes' distance moved one by 0.11 eV. No thicker slab of a metal was tested. No shift of a surface species from a free molecule was checked against measurements, and such a one also has the error of the face's vacuum level. The lines are for this coverage, and include the field of the species in the other cells. In three PBEsol tests outside metals, a quarter of the coverage moved a line by 0.14 to 0.37 eV, or 14 to 27% of the species' change to the vacuum level. A line also depends on its structure: bonds 0.02 Å shorter moved one molecule's Hf 4f by 0.22 eV.", "substrate": {"about": "Its own lines are of a hole in a supercell of 128 atoms of the bulk crystal, at the slab's calculated lattice. The scales' crystals have lattices of their own, so even a pure metal's line can differ a little from the one that sets its scale.", "doubt": "Ta's levels in the clean slab's middle lie 0.8 eV higher than the bulk's, from the Fermi level in r²SCAN. So the slab is probably too thin, or too distorted, and its lines and shifts may be off by as much.", "binding_energy_eV": {"Ta 4f7/2": {"r²SCAN": 24.02, "RPBE": 23.92, "PBEsol": 23.89}, "N 1s": {"r²SCAN": 398.42, "RPBE": 398.45, "PBEsol": 398.64}}, "clean_face's_work_function_eV": {"r²SCAN": 3.28, "RPBE": 3.18, "PBEsol": 3.49}, "work_function_with_the_species_in_r²SCAN_eV": 4.72}, "lines": [{"line": "Mo 3d5/2", "atom": "Mo1", "which_is": "Mo in F6Mo, bonded to 6 F, and to N and Ta of the surface", "atoms_like_it_with_itself": 1, "bond_lengths_ang": {"F": [1.87, 1.87, 2.22, 2.24, 2.25, 2.34], "surface N": [2.27], "surface Ta": [2.54]}, "height_over_the_clean_face's_outermost_heavy_atom_ang": 1.8, "binding_energy_eV": {"r²SCAN": 229.78, "RPBE": 229.64, "PBEsol": 229.66}, "shifts": [{"from": "free MoF6's Mo bonded to 6 F", "eV": {"r²SCAN": -10.62, "RPBE": -10.1, "PBEsol": -9.76}, "initial-state_part_in_r²SCAN_eV": -6.43, "final-state_part_in_r²SCAN_eV": -4.19}], "in_r²SCAN": {"bader_charge_without_and_with_the_hole_e": [1.97, 1.68], "species'_gain_of_bader_electrons_with_the_hole": 1.12, "correction_for_the_hole's_images_already_included_eV": 0.0}}, {"line": "F 1s", "atom": "F2", "which_is": "F in F6Mo, bonded to Mo, and to Ta of the surface", "atoms_like_it_with_itself": 4, "bond_lengths_ang": {"Mo": [2.24], "surface Ta": [1.97]}, "height_over_the_clean_face's_outermost_heavy_atom_ang": 1.3, "binding_energy_eV": {"r²SCAN": 684.74, "RPBE": 684.69, "PBEsol": 684.81}, "shifts": [{"from": "free MoF6's F bonded to Mo", "eV": {"r²SCAN": -5.13, "RPBE": -5.01, "PBEsol": -4.8}, "initial-state_part_in_r²SCAN_eV": -2.89, "final-state_part_in_r²SCAN_eV": -2.24}], "in_r²SCAN": {"bader_charge_without_and_with_the_hole_e": [-0.7, -0.03], "species'_gain_of_bader_electrons_with_the_hole": 0.52, "range_of_the_like_atoms'_initial-state_shifts_from_this_one_eV": [-0.05, 0.02], "correction_for_the_hole's_images_already_included_eV": -0.01}}, {"line": "F 1s", "atom": "F3", "which_is": "F in F6Mo, bonded to Mo", "atoms_like_it_with_itself": 2, "bond_lengths_ang": {"Mo": [1.87]}, "height_over_the_clean_face's_outermost_heavy_atom_ang": 3.0, "binding_energy_eV": {"r²SCAN": 683.43, "RPBE": 683.5, "PBEsol": 683.58}, "shifts": [{"from": "free MoF6's F bonded to Mo", "eV": {"r²SCAN": -6.44, "RPBE": -6.2, "PBEsol": -6.03}, "initial-state_part_in_r²SCAN_eV": -4.11, "final-state_part_in_r²SCAN_eV": -2.33}], "in_r²SCAN": {"bader_charge_without_and_with_the_hole_e": [-0.6, 0.02], "species'_gain_of_bader_electrons_with_the_hole": 0.71, "correction_for_the_hole's_images_already_included_eV": -0.06}}, {"line": "Ta 4f7/2", "atom": "Ta4", "which_is": "surface Ta bonded to 5 N, and to F and Mo of the species", "atoms_like_it_with_itself": 1, "bond_lengths_ang": {"N": [2.11, 2.21, 2.23, 2.33, 2.47], "species F": [1.96], "species Mo": [2.54]}, "height_over_the_clean_face's_outermost_heavy_atom_ang": -0.2, "binding_energy_eV": {"r²SCAN": 24.42, "RPBE": 24.19, "PBEsol": 24.12}, "shifts": [{"from": "the substrate's own line", "eV": {"r²SCAN": 0.4, "RPBE": 0.28, "PBEsol": 0.23}, "initial-state_part_in_r²SCAN_eV": 0.05, "final-state_part_in_r²SCAN_eV": 0.35}], "in_r²SCAN": {"bader_charge_without_and_with_the_hole_e": [2.15, 1.74], "correction_for_the_hole's_images_already_included_eV": 0.0}}, {"line": "N 1s", "atom": "N5", "which_is": "surface N bonded to 5 Ta, and to Mo of the species", "atoms_like_it_with_itself": 1, "bond_lengths_ang": {"Ta": [2.11, 2.17, 2.25, 2.26, 2.28], "species Mo": [2.27]}, "height_over_the_clean_face's_outermost_heavy_atom_ang": -0.5, "binding_energy_eV": {"r²SCAN": 397.94, "RPBE": 398.01, "PBEsol": 398.21}, "shifts": [{"from": "the substrate's own line", "eV": {"r²SCAN": -0.49, "RPBE": -0.44, "PBEsol": -0.43}, "initial-state_part_in_r²SCAN_eV": -0.59, "final-state_part_in_r²SCAN_eV": 0.1}], "in_r²SCAN": {"bader_charge_without_and_with_the_hole_e": [-1.72, -1.44], "correction_for_the_hole's_images_already_included_eV": 0.0}}, {"line": "Ta 4f7/2", "atom": "Ta6", "which_is": "surface Ta bonded to 5 N, and to F of the species", "atoms_like_it_with_itself": 3, "bond_lengths_ang": {"N": [2.21, 2.21, 2.21, 2.26, 2.29], "species F": [1.97]}, "height_over_the_clean_face's_outermost_heavy_atom_ang": -0.7, "binding_energy_eV": {"r²SCAN": 24.1, "RPBE": 23.96, "PBEsol": 23.93}, "shifts": [{"from": "the substrate's own line", "eV": {"r²SCAN": 0.08, "RPBE": 0.05, "PBEsol": 0.04}, "initial-state_part_in_r²SCAN_eV": 0.0, "final-state_part_in_r²SCAN_eV": 0.08}], "in_r²SCAN": {"bader_charge_without_and_with_the_hole_e": [2.04, 1.53], "range_of_the_like_atoms'_initial-state_shifts_from_this_one_eV": [0.0, 0.17], "correction_for_the_hole's_images_already_included_eV": 0.0}}], "agreement_of_the_functionals": {"shifts_whose_sign_they_agree_on": 5, "shifts_whose_sign_they_disagree_on": 0, "other_shifts_within_0.1_eV_of_zero_in_one_or_more": 1, "their_mean_span": "0.31 eV, or 8% of the shifts' mean size"}, "clean_face's_top_atoms'_binding_energies_in_r²SCAN_eV": ["N bonded to 5 Ta, 0.0 Å deep: 397.65", "Ta bonded to 5 N, 0.7 Å deep: 23.85", "N bonded to 5 Ta, 0.6 Å deep: 397.33"], "structure": {"about": "In Å, with z along the outward normal. The atoms with lines are numbered, and the rest of the species and the slab's nearest atoms follow.", "cell_ang": [[12.409, 0.0, 0.0], [0.0, 12.409, 0.0], [0.0, 0.0, 19.0]], "atoms": ["Mo1 0.00 0.00 0.00", "F2 -1.96 -0.97 -0.50", "F3 -0.48 -1.30 1.27", "Ta4 1.16 -1.14 -1.95", "N5 -0.32 0.35 -2.22", "Ta6 -1.99 -1.14 -2.46", "F 1.01 1.95 -0.48", "F 1.69 -1.61 -0.13", "F -1.56 1.54 -0.33", "F 1.21 0.50 1.33", "Ta 1.17 2.02 -2.45", "Ta -1.87 1.85 -2.37", "N -1.85 -1.39 -4.65", "N -0.35 -2.73 -2.29", "N -3.47 -2.78 -2.30", "N -3.56 0.42 -2.32", "N 2.78 0.35 -2.33", "Ta -0.52 0.35 -4.50", "N 2.75 -2.78 -2.40", "N 1.15 -1.04 -4.42", "N -0.43 3.53 -2.21", "Ta -3.31 0.33 -4.51", "N 2.74 3.52 -2.31", "Ta -3.60 -2.67 -4.54", "Ta -5.11 -1.25 -2.47", "N 1.18 1.70 -4.64", "Ta -0.18 -2.77 -4.55", "Ta -1.78 -4.40 -2.46", "Ta 1.08 -4.38 -2.48", "Ta 4.39 -1.20 -2.48", "Ta 2.54 -2.70 -4.56", "N -1.96 2.08 -4.60", "N -3.48 3.47 -2.32", "Ta 2.87 0.32 -4.53"]}, "run_times": ["the ground state of a slab in VASP, in PBEsol and then RPBE and then r²SCAN (103 atoms): 1,408 s on 16 vCPUs (AMD EPYC).", "a core hole of a slab in VASP, in PBEsol and then RPBE and then r²SCAN, 6 runs (103 atoms): 2,980 to 4,292 s each on 16 vCPUs (AMD EPYC, Intel Xeon)."]}